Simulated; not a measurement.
{"formula": "YBi", "space_group": "Fm-3m", "property": "vacancy", "of": {"defect": "Bi vacancy", "charge": 0}, "method": {"name": "r²SCAN+rVV10 supercell, relaxed in a fixed cell", "program": "dft", "known_error": "In 25 pure metals the vacancy's energy was 0.3 eV from the measured one on average and up to 1.1 eV off; no alloy or metallic compound was checked, and of magnetic compounds only two oxides, whose O vacancies were 0.3 and 0.9 eV too high."}, "notes": ["It is in a supercell of 54 atoms that repeats every 13.3 Å.", "Its cell was run without spin, so no moment was looked for.", "In the compound the chemical potential of Bi is at most its element's, and wherever it is lower, the vacancy costs less by as much.", "The values leave out spin–orbit coupling."], "values": {"formation_energy_with_its_atom_put_in_its_element_eV": 3.37, "the_same_with_no_atom_moved_eV": 3.39, "element_as": "rhombohedral Bi (space group R-3m)", "change_of_net_moment_muB": null}, "structure": {"cell": {"a": 6.293}, "sites": [["Y", "4a", 0, 0, 0], ["Bi", "4b", 0.5, 0.5, 0.5]], "relaxed_in": "r²SCAN+rVV10", "starting_structure": "a calculated one from the Materials Project"}, "ground_state": {"method": "r²SCAN+rVV10", "program": "dft", "energy_above_hull_meV_per_atom": 0, "magnetic_order": "none"}, "notes_on_the_results": {"notes": ["Relaxing moves the nearest atoms: 6 Y by 0.02 Å outwards.", "A learned potential (PET-OMat) gave DFT its first guess, and found no other low minimum by pushing the atoms around this vacancy.", "The remaining notes are on the crystal's structure and ground state.", "Spin–orbit coupling takes the ground state's density of states at the Fermi level from 0.11 to 0.15 per eV per atom."]}, "run_times": {"this_property": ["The learned potential PET-OMat, relaxations of a supercell with a vacancy (53 atoms, 1 defect position): 31 s on 16 vCPUs (AMD EPYC).", "r²SCAN+rVV10 relaxation in a fixed cell, 2 runs (2×2×2 k-mesh): 18 s (53 atoms, 3 steps) and 18 s (54 atoms, 4 steps) on 16 vCPUs (AMD EPYC).", "r²SCAN+rVV10 single point, 2 runs (2 atoms): 4 s (6×6×6 k-mesh) and 6 s (15×15×15 k-mesh) on 4 vCPUs (AMD EPYC).", "r²SCAN+rVV10 single point, 2 runs (53 atoms): 15 s (2×2×2 k-mesh) and 56 s (5×5×5 k-mesh) on 16 vCPUs (AMD EPYC).", "Together these used 37 vCPU-minutes.", "Its runs, timed or not, include those on the perfect crystal, but not any shared ones behind its element's energy."]}}